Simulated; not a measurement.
{"formula": "TlMgPuBr6", "space_group": "P-31c", "property": "magnetic ground state among collinear orders", "method": {"name": "r²SCAN+rVV10", "program": "dft", "known_error": "On compounds of Ce, Yb and the actinides in our tests, it told rightly whether a magnet has a net moment or is an antiferromagnet in 29 of 41, and gave moments to 30 of 43 that have no magnetic order."}, "notes": ["The moments are spins alone, and a site's is that within a sphere whose radius is about 0.4 of its atom's shortest bond.", "The values with spin–orbit coupling rest on a further run, with no atom moved and the spins started along c. All the others leave it out. A small change in an actinide's spin doesn't show that the coupling matters little.", "A partly filled 5f shell has several states in r²SCAN, and a calculation can end in one that is up to 0.1 eV per atom above the lowest, with another gap and another ranking of the magnetic orders.", "The moments on plutonium are the spins alone, without the orbital moment, which opposes the spin and is usually as large or larger. The real moments on plutonium, and their order, may be quite different, or they may vanish. With five 5f electrons plutonium's real moment is about 1 μB at most, and with six it is zero, so a larger spin here doesn't mean a larger real moment.", "r²SCAN puts the filled 5f levels of plutonium too high and the empty ones too low, so the real gap may be much wider than r²SCAN's, as it was by 1.5 to 2 eV in our tests of three dioxides.", "With spin–orbit coupling a gap in r²SCAN+rVV10 is usually too narrow, so it needn't be nearer the real one than the gap without."], "caution": "Some of these results are doubtful; see the notes after them.", "structure": {"cell": {"a": 7.225, "c": 13.715}, "sites": [["Tl", "2b", 0, 0, 0], ["Mg", "2c", "1/3", "2/3", 0.25], ["Pu", "2d", "2/3", "1/3", 0.25], ["Br", "12i", 0.0206, 0.381, 0.1349]], "relaxed_in": "r²SCAN+rVV10", "starting_structure": "a calculated one from the Alexandria database"}, "values": {"magnetic_order": "ferromagnetic", "kind_of_order_is_decided_in_this_method": false, "net_moment_μB_per_formula_unit": 5.0, "magnetisation_T": 0.19, "site_moments_μB": {"Pu": 4.8}, "with_spin_orbit": {"sizes_of_spin_moments_μB": {"Pu": 4.64}, "net_spin_moment_μB_per_formula_unit": 4.86}, "without_it_on_the_same_k_points": {"sizes_of_spin_moments_μB": {"Pu": 4.8}, "net_spin_moment_μB_per_formula_unit": 5.0}, "list_of_orders_from_another_structure_or_filling": [{"order": "parallel spins", "energy_meV_per_magnetic_atom": 0}, {"order": "spins opposed in none of the Pu–Pu pairs at 7.23 Å and half at 8.01 Å", "energy_meV_per_magnetic_atom": 0.1}, {"order": "spins opposed in 2/3 of the Pu–Pu pairs at 7.23 Å and all at 8.01 Å", "energy_meV_per_magnetic_atom": 0.3}, {"order": "spins opposed in none of the Pu–Pu pairs at 7.23 Å and all at 8.01 Å", "energy_meV_per_magnetic_atom": 0.4}]}, "ground_state": {"method": "r²SCAN+rVV10", "program": "dft", "energy_above_hull_meV_per_atom": 58}, "notes_on_the_results": {"notes": ["By their coarse meshes of k-points, the list's energies can be several meV off.", "The runs in the list of orders had another structure, spin state or filling of the orbitals than the ground state, so their energies don't measure the coupling of its spins.", "The magnetic order is undecided, since the lowest states are too close to rank with confidence. One of them has opposed spins and no net moment, and the values are for another.", "This is the lowest state found from 15 collinear starts. The list's distances and energies, per Pu, are from rougher runs with fewer k-points, on one structure close to the final one. With the two compared states relaxed and with the full k-points, the best other state lies within 0.1 meV per Pu of it. The list leaves out further states, from +1.6 up.", "Parallel spins gain 267 meV per Pu on leaving the crystal's symmetry, under which the electrons share a degenerate level's orbitals equally. That comes from filling some of those orbitals rather than others, together with the distortion, and mostly from the filling if the atoms hardly move.", "Spin–orbit coupling, which the search of orders leaves out, splits an f shell's levels by itself, so the real crystal may gain nothing by distorting.", "A distortion to a lower symmetry strains the crystal by up to 0.3% and shifts atoms by up to 0.02 Å, which is averaged out in the structure that is given."]}}